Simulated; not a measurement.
{"formula": "LaMgPd2Ga", "space_group": "I-4m2", "property": "Bader charges", "method": {"name": "r²SCAN, with Bader's analysis of the density", "program": "our DFT code", "known_error": "In our tests on over 100 crystals, our DFT code's and VASP's mean charges of an element differed by 0.01 e in the median, and by about 0.3 e at most, in perchlorates, where our DFT code's match a calculation with all the electrons."}, "notes": ["A Bader charge is not an oxidation state: in a salt it's usually smaller, and in an alloy it also counts how the atoms share the space.", "Our own script averages the atoms' charges, and gives any maximum of the density on a bond between two like atoms of a non-metal or metalloid to those atoms.", "Electrons between the atoms, as in an electride, count as an atom's unless the density has a maximum there."], "values": {"mean_charges_e": {"La": 1.57, "Mg": 1.52, "Pd": -1.47, "Ga": -0.14}, "mean_basin_volumes_Å3": {"La": 22.7, "Mg": 6.3, "Pd": 26.8, "Ga": 19.7}}, "structure": {"cell": {"a": 4.154, "c": 11.853}, "sites": [["La", "2a", 0, 0, 0], ["Mg", "2c", 0, 0.5, 0.25], ["Pd", "4e", 0, 0, 0.3849], ["Ga", "2d", 0, 0.5, 0.75]], "relaxed_in": "r²SCAN", "starting_structure": "a calculated one from the Alexandria database"}, "ground_state": {"method": "r²SCAN", "program": "our DFT code", "energy_above_hull_meV_per_atom": 74, "magnetic_order": "none"}, "run_times": {"this_property": ["Our DFT code, r²SCAN single point with Bader charges (5 atoms, 864 k-points): 22 s on 4 vCPUs (AMD EPYC)."]}}